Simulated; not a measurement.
{"formula": "WSi2O6", "space_group": "C2/c", "property": "dielectric response", "method": {"name": "r²SCAN+U (U = 3 eV on W) finite displacements for the vibrations and the Born charges, by forces and Berry phases, and HSE06 perturbation theory for the electronic permittivity, at 0 K, in its magnetic order", "program": "dft", "known_error": "In our tests of this method on magnetic insulators in which HSE06 gave a value, most of them with a U, the electronic permittivity was typically 5% from the measured one (12 crystals, whose mean errors reached 10%), and the static one typically 7% (15, many measured at room temperature, whose mean errors reached 21%), but no tested crystal had a moment on a 4d or 5d metal."}, "notes": ["Perturbation theory here doesn't take r²SCAN with spin, so the electronic permittivity is HSE06's, on the same structure.", "The indices and the reflectance, at normal incidence, hold well below the gap and above the vibrations, and the polarisability is by Clausius and Mossotti's relation. A single permittivity is a mean over directions, and the single index and the reflectance follow from the mean electronic permittivity. The principal indices are listed lowest first, and the birefringence is their spread.", "Tensors have x along a and y in the plane of a and b, and a Born tensor is that of the atom at its site's listed position, with a row for each direction of the field. An element's sites are numbered in the structure's order.", "The listed frequencies are harmonic, at Γ and transverse, with each degenerate set given once. Stability away from Γ wasn't calculated.", "The values leave out spin–orbit coupling.", "The remaining notes are on the crystal's structure and ground state.", "The gap in r²SCAN+U may be too narrow, but a U on Mo or W can also open a gap in a crystal that is really a metal.", "The magnetic orders were compared without spin–orbit coupling, which is strong on W, and can change which is lowest.", "r²SCAN+U can choose the wrong magnetic order, or give one to a crystal that really has none."], "caution": "The crystal's structure or ground state is in some doubt; see the notes after the results.", "structure": {"cell": {"a": 9.724, "b": 9.093, "c": 5.373, "beta": 110.65}, "sites": [["W", "4e", 0, 0.1061, 0.25], ["Si", "8f", 0.1933, 0.4187, 0.2457], ["O", "8f", 0.1237, 0.0641, 0.6352], ["O", "8f", 0.1397, 0.2516, 0.2082], ["O", "8f", 0.1387, 0.4977, 0.4636]], "relaxed_in": "r²SCAN+U (U = 3 eV on W)", "starting_structure": "a calculated one from the Alexandria database"}, "values": {"static_permittivity": 7.73, "electronic_permittivity": 3.25, "ionic_permittivity": 4.48, "refractive_index": 1.8, "principal_refractive_indices": [1.799, 1.803, 1.805], "birefringence": 0.006, "reflectance_below_the_gap": 0.082, "electronic_polarisability_Å3_per_formula_unit": 11.4, "static_permittivity_tensor": [[8.37, 0, -0.77], [0, 6.45, 0], [-0.77, 0, 8.37]], "electronic_permittivity_tensor": [[3.25, 0, -0.01], [0, 3.26, 0], [-0.01, 0, 3.24]], "born_charges_e": [{"site": "W", "mean": 4.53, "tensor": [[4.78, 0, -0.23], [0, 4.34, 0], [-0.33, 0, 4.48]]}, {"site": "Si", "mean": 3.7, "tensor": [[3.61, 1.09, 0.1], [0.35, 3.8, 0.11], [0.33, 0.08, 3.68]]}, {"site": "O1", "mean": -2.03, "tensor": [[-2.15, -0.54, -0.36], [-0.59, -1.46, 0.5], [-0.44, 0.44, -2.48]]}, {"site": "O2", "mean": -2.1, "tensor": [[-2.31, -1.72, 0.04], [-1.23, -2.86, -0.01], [0.09, -0.05, -1.11]]}, {"site": "O3", "mean": -1.84, "tensor": [[-1.54, 0.29, 0.33], [0.28, -1.65, -0.83], [0.18, -0.75, -2.33]]}], "infrared_active_frequencies_cm-1": [102, 131, 167, 217, 239, 255, 276, 351, 363, 371, 384, 449, 456, 497, 579, 621, 632, 795, 797, 814, 985, 1031, 1087, 1126], "permittivity_that_each_adds": [0.15, 0.78, 0.13, 0.08, 0.02, 0.64, 0.0, 0.12, 0.08, 0.38, 0.0, 0.05, 0.59, 0.03, 0.11, 0.15, 0.22, 0.0, 0.38, 0.0, 0.09, 0.23, 0.18, 0.07], "other_optical_frequencies_cm-1": [105, 119, 126, 148, 166, 166, 202, 222, 262, 312, 314, 352, 374, 396, 437, 507, 524, 557, 592, 690, 795, 821, 870, 911, 1070, 1093, 1126], "highest_polar_longitudinal_frequency_cm-1": 1217}, "ground_state": {"method": "r²SCAN+U", "program": "dft", "energy_above_hull_meV_per_atom": 84, "magnetic_order": "ferromagnetic", "kind_of_order_is_decided_in_this_method": false}, "notes_on_the_results": {"notes": ["Of the 4.48 that the ions add to the mean permittivity, 0.78 comes from the vibration at 131 cm⁻¹ (kinetic energy 49% O, 32% W and 19% Si), 0.64 from that at 255 cm⁻¹ (85% O and 11% W) and 0.59 from that at 456 cm⁻¹ (67% O and 28% Si). The lowest vibration that adds 0.1 or more is at 102 cm⁻¹ (91% O), and adds 0.15. The polar vibrations' mean frequency, weighted by what each adds and taken over inverse squares, is 228 cm⁻¹.", "The lowest optical vibration's kinetic energy is 91% O, and the highest one's 90% O and 10% Si.", "The structure's symmetry forbids piezoelectricity.", "For comparison, the crystal was relaxed again and calculated wholly in PBEsol, with a U of 6.2 eV on W. Its volume there is 0.7% larger. That gives a mean electronic permittivity of 3.32 and a static one of 9.56, with the lowest vibration at 79 cm⁻¹. That relaxation, and any run in PBEsol with phonons or Berry phases, count in this record's times, but not in its values.", "The remaining notes are on the crystal's structure and ground state.", "Started from a learned potential's guess instead, DFT relaxes the crystal into another form, with space group C2/c and 11.99 Å³ per atom, which is 10 meV per atom lower.", "Another structure of this formula, one from the Materials Project in space group C2/c too, with much the same sites but 3% smaller in volume, lies 10 meV per atom below the crystal.", "The magnetic order is undecided, since the lowest states are too close to rank with confidence.", "The gap depends on the order: in r²SCAN+U and on the same k-points, another state, with opposed spins and no net moment, has a gap that is 0.06 eV wider.", "A U works against bonds between atoms of Mo or W, and favours moments in their place: in our tests with r²SCAN, it removed the pairs of MoO₂'s measured structure, and took the real La₂Mo₂O₇ from 9 to 67 meV per atom above the hull. Here such atoms have moments and lie near enough to bond, so those moments, the structure and any gap may be false, and the crystal may seem more stable than it is."]}, "run_times": {"this_property": ["r²SCAN+U finite-difference Γ-point phonons with their ground state (18 atoms, 75 k-points, spin-polarised): 11 min on 16 vCPUs (AMD EPYC).", "r²SCAN+U single point with Berry-phase polarisation, 28 runs (18 atoms, 150 k-points, spin-polarised): 57 s to 2.9 min each on 16 vCPUs, summing to 46 min.", "HSE06 single point (18 atoms, 24 k-points, spin-polarised): 1.9 min on 16 vCPUs (AMD EPYC).", "HSE06 DFPT permittivity and Born charges with their ground state (18 atoms, 24 k-points, 96-point k-mesh for the field's response in a reduced basis, 288-point k-mesh for the sum of the electric susceptibility, 12-point k-mesh for the exact exchange in that response, spin-polarised): 71 min on 32 vCPUs (AMD EPYC).", "PBEsol+U single point, 5 runs (18 atoms, spin-polarised): from 5 s (24 k-points, light settings) to 19 s (168 k-points) on 4 vCPUs, summing to 48 s.", "PBEsol+U search for the lowest filling of the orbitals, 2 runs (18 atoms, 12 k-points, spin-polarised, light settings): 6 to 48 s each on 4 vCPUs (Intel Xeon).", "PBEsol+U relaxation (18 atoms, 45 k-points, spin-polarised, 6 steps): 18 s on 4 vCPUs (Intel Xeon Platinum 8488C).", "PBEsol+U single point with band energies, 2 runs (18 atoms, 168 k-points, spin-polarised): 7 s (bands at 30 k-points) and 15 s (bands at 108 k-points) on 16 vCPUs (AMD EPYC).", "PBEsol+U single point with band energies (18 atoms, 168 k-points, bands at 10 k-points, spin-polarised): 35 s on 4 vCPUs (Intel Xeon Platinum 8488C).", "PBEsol+U DFPT Γ-point phonons, permittivity and Born charges with their ground state (18 atoms, 75 k-points, spin-polarised): 11 min on 16 vCPUs (AMD EPYC).", "Together these used 57 vCPU-hours."]}}